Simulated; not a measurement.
{"formula": "TlV3O6(SeO3)2", "space_group": "P6_3", "property": "relaxed structure and formation energy", "method": {"name": "r²SCAN", "program": "our DFT code", "known_error": "On layered and molecular crystals in our tests, it missed measured formation enthalpies by 0.09 eV per atom on average, and without dispersion forces made volumes 4% too large. Its competing phases and elements may have used any of our builds. Put on one zero, their energies agreed within 0.13 meV per atom in nine of ten, but about one magnetic run in fifty ended in another state."}, "notes": ["The values with spin–orbit coupling rest on a further run, with no atom moved. All the others leave it out. In our tests on six compounds, our DFT code and VASP differed by 0.01 eV per atom on average in the coupling's effect on the formation energy.", "The hull is built from a list of measured and predicted phases of these elements, in the same method. Most of those were relaxed by a learned potential and then loosely by DFT, which in a few left the potential's cell as it was.", "In our tests the cohesive energies of 22 transition metals missed by 0.4 eV per atom on average, and a compound carries its elements' errors in proportion.", "Without spin–orbit coupling, which lowers free atoms of Tl, Pb, Bi and Po, the cohesive energy is too high.", "A label such as Se1 counts that element's sites, in the structure's order.", "The formation energy is relative to hcp Tl, bcc V, trigonal Se and O₂ molecules.", "Our list of phases has no other structure of this formula, so none was compared.", "In our tests on thirteen oxides of pentavalent V, the gap in r²SCAN was from 13% narrower than the measured one to 30% wider, and more often wider."], "caution": "Some of these results are doubtful; see the notes after them.", "structure": {"cell": {"a": 7.096, "c": 11.607}, "sites": [["Tl", "2b", "1/3", "2/3", -0.0379], ["V", "6c", 0.1233, 0.334, 0.3203], ["Se", "2a", 0, 0, 0.1013], ["Se", "2b", "1/3", "2/3", 0.5438], ["O", "6c", 0.0801, 0.5383, 0.2956], ["O", "6c", 0.1174, 0.8662, 0.1653], ["O", "6c", 0.1224, 0.8699, 0.8529], ["O", "6c", 0.1983, 0.7825, 0.4813]], "relaxed_in": "r²SCAN", "before_relaxation": {"source": "a measured one from the Crystallography Open Database", "space_group": "P6_3", "cell": {"a": 7.125, "c": 11.429}, "sites": [["Tl", "2b", "1/3", "2/3", 0], ["V", "6c", 0.1222, 0.3338, 0.3203], ["Se", "2a", 0, 0, 0.0982], ["Se", "2b", "1/3", "2/3", 0.5471], ["O", "6c", 0.0794, 0.5377, 0.2915], ["O", "6c", 0.1168, 0.8657, 0.162], ["O", "6c", 0.1243, 0.8689, 0.8549], ["O", "6c", 0.1999, 0.7821, 0.4831]]}}, "values": {"formation_energy_eV_per_atom": -1.82, "energy_above_hull_meV_per_atom": 0, "cohesive_energy_eV_per_atom": 4.89, "band_gap_eV": 2.84, "gap_is_direct": false, "least_direct_gap_eV": 2.91, "density_g_per_cm3": 4.64, "volume_Å3_per_atom": 14.06, "magnetic_order": "none", "formation_energy_with_spin_orbit_eV_per_atom": -1.808, "band_gap_with_spin_orbit_eV": 2.82, "least_direct_gap_with_spin_orbit_eV": 2.91, "dimensions_of_bonding": 2, "is_polar": true, "nearest_neighbours_Å": {"V–O": 1.65, "Se–O": 1.71, "Tl–O": 2.84}, "neighbours": {"Tl": "6 O (3 at 2.84 and 3 at 3.19 Å) [6 more O at 3.48 to 3.52 Å]", "V": "6 O (2 at 1.65 to 1.66 and 4 at 1.91 to 2.15 Å, the nearest two 103° apart) [VO₆ octahedron, uneven bonds, angles 77 to 103°]", "Se1 and Se2": "3 O at 1.71 Å [SeO₃ trigonal pyramid]", "O1": "2 V at 1.65 and 2.12 Å (144° apart) and 1 Tl at 3.19 Å", "O2 and O4": "1 Se at 1.71 Å and 1 V at 1.91 to 1.97 Å (Se–O–V 129 to 130°)", "O3": "2 V at 1.66 and 2.15 Å (141° apart) and 1 Tl at 2.84 Å"}, "shortest_distances_of_other_pairs_Å": {"V–V": 3.58, "Tl–V": 3.63}, "lowest_mixture_of_other_formulas": [{"formula": "V2O3(SeO3)2", "space_group": "P2_1/c", "share_of_atoms": 0.481, "formation_energy_eV_per_atom": -1.676, "structure_is_from": "the Materials Project"}, {"formula": "TlVO2(SeO3)", "space_group": "Pna2_1", "share_of_atoms": 0.296, "formation_energy_eV_per_atom": -1.613, "structure_is_from": "the Materials Project"}, {"formula": "TlV3O8", "space_group": "P2_1/m", "share_of_atoms": 0.222, "formation_energy_eV_per_atom": -2.337, "structure_is_from": "the Materials Project"}], "energy_above_that_mixture_meV_per_atom": -16}, "measured": ["Measured at an unlisted temperature: a = 7.125 Å and c = 11.429 Å (Chang et al., Chemistry of Materials, 2009; COD 4001016). The relaxed volume is 0.7% larger. In the measured cell, the relaxed fractional coordinates put the farthest atom 0.42 Å from its measured place.", "Measured: volume 13.96 Å³/atom (296 K, diffraction)."], "notes_on_the_results": {"notes": ["DFT reaches this structure both by itself and after a learned potential has taken the relaxation's first steps. No distortion of lower symmetry was looked for, except any that an order of spins or orbitals brings, so the crystal may be unstable against one.", "The crystal's relaxation moved far from the starting structure.", "Through its 6 O, Tl shares edges with 6 V. Through its 6 O, V shares edges with 2 Tl, and corners with 4 V (V–O–V 141 to 144°) and 2 Se. Through its 3 O, each Se shares corners with 3 V.", "The strongest bonds, judged by their lengths, form layers, and the shortest contact between those is Se–O at 2.91 Å.", "The relaxed crystal is itself among the listed phases, one from the Materials Project, and the Materials Project or the COD lists a sample in its space group.", "No moments survive from a start with parallel spins.", "The band gap is indirect, from K to A. The least direct gap lies at M."]}, "run_times": {"relaxation_and_ground_state": ["The learned potential PET-OMat, first guess at the structure, which DFT may not use (36 atoms): 10 s on 4 vCPUs (AMD EPYC).", "Our DFT code, r²SCAN single point, 2 runs (36 atoms, 32 k-points, spin-polarised): 17 to 18 s each on 16 vCPUs (AMD EPYC).", "Our DFT code, r²SCAN single point (36 atoms, 18 k-points): 23 s on 4 vCPUs (AMD EPYC).", "Our DFT code, r²SCAN relaxation, 4 runs (36 atoms): from 13 s (18 k-points, 4 steps) to 26 s (32 k-points, 10 steps) on 16 vCPUs (AMD EPYC), summing to 77 s.", "Our DFT code, r²SCAN single point with band energies, 3 runs (36 atoms, 32 k-points): from 14 s (bands at 9 k-points) to 25 s (bands at 30 k-points) on 16 vCPUs (AMD EPYC), summing to 62 s.", "Our DFT code, r²SCAN+SOC single point with band energies (36 atoms, 18 k-points, bands at 11 k-points): 42 s on 16 vCPUs (AMD EPYC).", "Together these used 60 vCPU-minutes."]}}